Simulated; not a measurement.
{"film": "amorphous Sc₂O₃", "gas": "N₂", "method": "Plane-wave PAW DFT in VASP 6.6.1, at Γ, in fixed periodic cells with one neutral molecule or atom of the gas. The learned potential PET-MAD-S 1.6, with D3, proposed the sites and paths, and chose the optimiser's steps. Any structure here was then relaxed on r²SCAN+rVV10's own forces, with a cutoff of 400 eV and VASP's standard PAW datasets for most non-metals. Those settings also gave the vibrations, and leave multiple bonds such as N₂'s about 1% too long. Energies are single points at those structures, with more accurate datasets and a cutoff of 600 eV, in r²SCAN+rVV10, rev-vdW-DF2, PBE0-D3(BJ) and r²SCAN. The last lacks long-range dispersion, and any of them may prefer another site or path than the first's. Spin is assumed to be absent. Energies have no zero-point or thermal term, unless they say so.", "cells": "The film is modelled by 6 periodic cells, with no surface, which were chosen from 11 for a low energy and a wide gap. First the learned potential PET-MAD-S 1.6 quenched them from the melt at a median of about 300 K/ps, with springs to keep hot anions from pairing. r²SCAN, in an earlier build of our DFT code, then aged each by keeping whichever of over 100 local disturbances lowered it, and r²SCAN+rVV10 relaxed it to zero stress. This case tried 5 of them, with their atoms relaxed again in VASP.", "check_against_measurements": "This case has no verdict of its own. r²SCAN+rVV10's medians, with zero-point energy, were compared with measurements by marks that were set beforehand. For He, Ne, H₂, O₂, Ar and N₂ in plain, melt-quenched amorphous SiO₂ they're 0.07 eV from silica glass's heats of solution on average, and five bind too strongly. That passes the mark of 0.1 eV, but is 64% of their mean size, so it shows little more than that they're small. SiO₂ of ordinary density that was built by bond switching does the same.", "known_errors": "These are in r²SCAN+rVV10, with percentages of the values' mean size. A case's cells scatter by 0.12 eV (33%) on average, as a standard deviation, so a median of five is itself rough. In cells of 22 films, nearly all of light elements, eight k-points, relaxing at the final settings, or single points in a second code (our DFT code) each moved the value by at most 0.006 eV (under 2%) on average, as did eight copies of the cell with one molecule, in the learned potential. A harder search from another seed found a site more than 0.05 eV lower in 1 of 30 cells, by 0.38 eV (57% of that one).", "film_alone": {"atoms_in_a_cell": {"O": 63, "Sc": 42}, "density_g_per_cm3": 3.84, "median_gap_at_Γ_eV": {"r²SCAN+rVV10": 4.22, "rev-vdW-DF2": 3.73, "PBE0-D3(BJ)": 6.22, "r²SCAN": 4.23}}, "definitions": "A cell's energy of solution is that of moving one molecule or atom from the vacuum to the lowest site found in that cell, and is negative where it binds. The gas has to stay whole, with no new covalent bond, though it may bind to a metal's ion, and H₂O, NH₃, HF and H₂ to any cation. The potential relaxed it from dozens of starts in each cell, and r²SCAN+rVV10 from the lowest few of those. A real film also has rare sites that cells so small lack, which could hold the first of a gas more tightly. The gas's vibrations are harmonic, with the film held. One whose force constant is negative or under 0.05 eV/Å² is listed as soft, and is raised to that wherever it's used. The film's strain energy is that of its atoms as they stand, with the gas taken away, minus the relaxed film's. Two of the film's atoms count as bonded up to 0.33 Å beyond their covalent radii's sum, but not a metal to a metal, Si or Ge, nor two cations that only share an edge. A bond is listed as broken or made only if their distance also changes by more than 0.5 Å.", "cells_with_a_value": 5, "doubts": ["Some of these results are doubtful; see the notes after them."], "free_gas_in_r²SCAN+rVV10": {"bonds_Å": [1.111], "wavenumbers_per_cm": [2500]}, "median_energy_of_solution_eV": {"r²SCAN+rVV10": 1.8, "rev-vdW-DF2": 1.89, "PBE0-D3(BJ)": 1.85, "r²SCAN": 2.17}, "methods_with_dispersion_agree": {"on_the_sign": true, "spread_eV": 0.09, "as_a_percent_of_r²SCAN+rVV10's": 5}, "r²SCAN+rVV10's_median_with_the_gas's_zero-point_energy_eV": 1.88, "by_cell": {"cell 1": {"energy_above_the_free_gas_eV": {"r²SCAN+rVV10": 1.8, "rev-vdW-DF2": 1.89, "PBE0-D3(BJ)": 1.85, "r²SCAN": 2.17}, "r²SCAN+rVV10": {"zero-point_energy_above_the_free_gas's_eV": 0.08, "gas's_wavenumbers_per_cm": [190, 220, 280, 320, 380, 2400], "gas's_bonds_Å": [1.118], "nearest_contacts_Å": "N···Sc 2.36, N···O 2.41, N···O 2.42, N···O 2.44, N···O 2.51, N···O 2.61", "gas's_Bader_charge": -0.18, "from_its_centre_to_the_untouched_film's_nearest_atom_Å": 1.29, "film's_largest_move_Å": "Sc 2.45", "film's_strain_energy_eV": 1.04, "part_of_that_which_stays_once_the_film_is_relaxed_without_the_gas_eV": 0.66, "film's_bonds_changed": {"broken": {"Sc–O": 8}, "made": {"Sc–O": 7}}, "gas's_atoms_from_its_centre_Å": "N 0.04 0.09 0.55; N -0.04 -0.09 -0.55", "film's_atoms_within_4_Å_of_that_centre": "O -2.32 -0.88 -0.73; O 1.96 1.58 0.78; O 2.22 0.42 -1.51; O 0.14 -1.82 2.02; O -0.55 2.26 -1.66; Sc -0.76 0.03 2.77; Sc 1.48 2.25 -1.05; O -1.75 1.66 1.63; Sc -1.94 0.68 -2.18; Sc -1.54 -2.65 0.86; O 0.55 -1.75 -2.64; O -2.40 -1.07 2.00; O 0.55 -3.28 -0.30; Sc -3.25 0.32 0.76; Sc 3.45 0.27 0.27; O 3.05 -1.75 0.13; Sc 2.09 -2.54 -1.47; Sc -1.86 3.12 -0.11; O -3.24 1.67 -0.79; Sc 1.97 -2.78 1.53; O 1.05 0.59 3.61; Sc 2.06 -0.38 -3.33"}}, "cell 2": {"energy_above_the_free_gas_eV": {"r²SCAN+rVV10": 2.12, "rev-vdW-DF2": 2.18, "PBE0-D3(BJ)": 2.41, "r²SCAN": 2.5}, "r²SCAN+rVV10": {"zero-point_energy_above_the_free_gas's_eV": 0.09, "gas's_wavenumbers_per_cm": [150, 280, 300, 360, 390, 2420], "gas's_bonds_Å": [1.115], "nearest_contacts_Å": "N···Sc 2.25, N···Sc 2.27, N···O 2.32, N···O 2.35, N···O 2.43, N···O 2.57", "gas's_Bader_charge": -0.21, "from_its_centre_to_the_untouched_film's_nearest_atom_Å": 1.81, "film's_largest_move_Å": "O 0.74", "film's_strain_energy_eV": 0.74, "film's_bonds_changed": {"made": {"Sc–O": 1}}, "gas's_atoms_from_its_centre_Å": "N 0.35 -0.42 0.11; N -0.35 0.42 -0.11", "film's_atoms_within_4_Å_of_that_centre": "O -0.54 -1.40 2.02; O 1.00 2.34 0.12; O -0.56 -2.21 -1.27; O 0.72 0.84 -2.42; Sc -1.69 -2.02 0.45; Sc -0.56 2.18 -1.50; Sc 1.59 -1.18 1.86; O -2.70 0.05 1.03; O 1.51 0.80 2.35; O 2.97 -0.35 0.36; O -2.29 0.99 -1.70; Sc 0.74 -1.07 -2.75; Sc 2.75 1.53 0.80; Sc -1.82 0.12 2.86; O -1.61 3.00 0.30; O 2.17 -2.08 -1.68; Sc 0.05 2.89 1.89; Sc -3.19 1.80 0.02; Sc 0.99 -3.56 -0.78; O -3.33 -1.88 -0.77; O -1.31 1.96 3.10; O 1.90 -3.23 1.12"}}, "cell 3": {"energy_above_the_free_gas_eV": {"r²SCAN+rVV10": 1.05, "rev-vdW-DF2": 1.15, "PBE0-D3(BJ)": 1.3, "r²SCAN": 1.43}, "r²SCAN+rVV10": {"zero-point_energy_above_the_free_gas's_eV": 0.07, "gas's_wavenumbers_per_cm": [140, 250, 260, 320, 330, 2370], "gas's_bonds_Å": [1.12], "nearest_contacts_Å": "N···Sc 2.44, N···Sc 2.45, N···O 2.46, N···O 2.48, N···O 2.56, N···O 2.59", "gas's_Bader_charge": -0.19, "from_its_centre_to_the_untouched_film's_nearest_atom_Å": 2.39, "film's_largest_move_Å": "O 0.21", "film's_strain_energy_eV": 0.25, "film's_bonds_changed": "none", "gas's_atoms_from_its_centre_Å": "N 0.24 0.40 -0.30; N -0.24 -0.40 0.30", "film's_atoms_within_4_Å_of_that_centre": "O -0.35 -0.82 -2.37; Sc -1.96 0.57 -1.67; O 1.75 -0.17 1.98; O -1.63 2.13 -0.09; Sc 2.58 0.80 0.28; O -2.69 -0.44 0.03; O 2.46 -1.17 -0.41; O -1.16 0.52 2.54; Sc -1.89 -1.35 1.85; O 1.49 2.36 1.23; Sc 1.56 -2.27 1.32; Sc 1.33 -2.00 -1.96; Sc 0.63 1.40 2.85; O -0.09 -2.15 2.48; Sc -0.17 3.39 0.55; O 0.83 -3.39 -0.41; O -0.82 1.73 -3.02; Sc -2.80 1.63 1.72; O 2.19 -0.36 -3.19; O -2.43 -2.99 0.77; O 2.89 2.35 -1.34"}}, "cell 4": {"energy_above_the_free_gas_eV": {"r²SCAN+rVV10": 0.99, "rev-vdW-DF2": 1.09, "PBE0-D3(BJ)": 1.25, "r²SCAN": 1.37}, "r²SCAN+rVV10": {"zero-point_energy_above_the_free_gas's_eV": 0.07, "gas's_wavenumbers_per_cm": [170, 210, 260, 290, 370, 2390], "gas's_bonds_Å": [1.119], "nearest_contacts_Å": "N···O 2.36, N···O 2.46, N···Sc 2.46, N···O 2.47, N···Sc 2.53, N···O 2.58", "gas's_Bader_charge": -0.19, "from_its_centre_to_the_untouched_film's_nearest_atom_Å": 2.19, "film's_largest_move_Å": "O 1.05", "film's_strain_energy_eV": 0.46, "part_of_that_which_stays_once_the_film_is_relaxed_without_the_gas_eV": 0.08, "film's_bonds_changed": {"broken": {"Sc–O": 1}, "made": {"Sc–O": 2}}, "gas's_atoms_from_its_centre_Å": "N -0.53 0.17 0.00; N 0.53 -0.17 0.00", "film's_atoms_within_4_Å_of_that_centre": "O -1.70 -1.34 -1.39; O -1.86 -1.13 1.61; O -0.65 2.64 0.10; Sc 0.11 2.19 -1.71; O 0.79 -1.44 2.35; Sc 2.58 -0.44 -1.34; O 2.77 1.10 0.15; Sc -2.95 -0.57 0.00; O 1.24 0.62 -2.71; Sc 2.48 -0.19 1.79; O 1.51 -2.12 -1.62; O 1.21 1.18 2.66; Sc -0.58 -0.03 3.16; Sc -0.43 -2.90 -1.73; O -1.24 1.43 -2.90; Sc 0.16 2.85 2.03; O -1.55 1.78 2.61; O 3.16 -1.50 0.39; Sc -0.59 -2.98 1.81; O -3.21 1.48 -0.54; Sc -0.48 -0.14 -3.91; Sc -2.64 2.80 0.97; O -1.10 -3.84 0.05"}}, "cell 5": {"energy_above_the_free_gas_eV": {"r²SCAN+rVV10": 1.85, "rev-vdW-DF2": 1.95, "PBE0-D3(BJ)": 2.09, "r²SCAN": 2.22}, "r²SCAN+rVV10": {"zero-point_energy_above_the_free_gas's_eV": 0.08, "gas's_wavenumbers_per_cm": [170, 240, 280, 330, 370, 2430], "gas's_bonds_Å": [1.115], "nearest_contacts_Å": "N···Sc 2.30, N···Sc 2.33, N···O 2.48, N···Sc 2.51, N···O 2.55, N···O 2.55", "gas's_Bader_charge": -0.2, "from_its_centre_to_the_untouched_film's_nearest_atom_Å": 0.87, "film's_largest_move_Å": "O 1.76", "film's_strain_energy_eV": 1.1, "part_of_that_which_stays_once_the_film_is_relaxed_without_the_gas_eV": 0.2, "film's_bonds_changed": {"broken": {"Sc–O": 2}, "made": {"Sc–O": 6}}, "gas's_atoms_from_its_centre_Å": "N 0.33 -0.45 0.05; N -0.33 0.45 -0.05", "film's_atoms_within_4_Å_of_that_centre": "O 0.48 -0.67 -2.49; Sc -0.32 1.04 2.38; O -0.20 -0.92 2.55; O 2.05 0.47 1.73; O -2.21 -1.53 0.53; Sc 1.40 -2.10 -1.14; O 0.30 2.60 0.99; O -0.31 1.90 -2.14; Sc -1.47 2.47 -0.16; Sc -1.50 0.16 -2.55; O 2.76 -0.48 -1.02; O -2.12 1.53 1.54; O -2.81 0.92 -0.94; Sc 1.66 0.94 -2.53; Sc -0.88 -2.63 1.69; O 0.44 -3.33 0.16; O 2.44 2.22 -1.21; Sc -3.42 0.04 0.84; Sc 3.45 1.02 0.20; O -2.07 -1.91 -2.50; Sc 2.04 -1.07 3.13"}}}, "notes_on_the_results": {"doubts": ["The gas broke up or bonded to the film in 53 of the learned potential's 1228 relaxations to a site. Those runs are left out. Many starts force it into tight places, so that share isn't a likelihood. Such a reaction could hold it more tightly, or carry it through in another form."]}, "run_times": ["r²SCAN+rVV10 relaxation and vibrations of the free gas, in VASP (2 atoms): 443 s on 16 vCPUs (Intel Xeon).", "single points in r²SCAN+rVV10, then rev-vdW-DF2, then r²SCAN, then PBE0-D3(BJ), in VASP, 16 runs (2 to 107 atoms): 156 to 7,983 s each on 16 vCPUs (AMD EPYC, Intel Xeon).", "r²SCAN+rVV10 relaxation of the film alone, in VASP, 14 runs (105 atoms): 303 to 2,318 s each on 16 vCPUs (AMD EPYC, Intel Xeon).", "the search for sites and paths with the learned potential PET-MAD-S 1.6, 5 runs (107 atoms): 8,111 to 12,641 s each on 16 vCPUs (AMD EPYC, Intel Xeon).", "r²SCAN+rVV10 relaxation of the gas at a site, in VASP, 13 runs (107 atoms): 389 to 1,029 s each on 16 vCPUs (AMD EPYC, Intel Xeon).", "r²SCAN+rVV10 search for the saddle at a top, in VASP, 21 runs (107 atoms): 726 to 4,283 s each on 16 vCPUs (AMD EPYC, Intel Xeon).", "r²SCAN+rVV10 relaxations from both sides of the highest top, in VASP, 5 runs (107 atoms): 1,886 to 4,330 s each on 16 vCPUs (AMD EPYC, Intel Xeon).", "single points in r²SCAN+rVV10, in VASP, 10 runs (105 atoms): 406 to 615 s each on 16 vCPUs (AMD EPYC, Intel Xeon).", "r²SCAN+rVV10 vibrations of the gas in the held film, in VASP, 10 runs (107 atoms): 964 to 2,005 s each on 16 vCPUs (AMD EPYC, Intel Xeon)."]}